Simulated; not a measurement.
{"material": "amorphous Al₅₇Sr₄₃ oxide", "family": "amorphous high-κ oxides", "design": {"base": "Al", "second": "Sr", "second_percent": 43, "third": null, "third_percent": 0, "fourth": null, "fourth_percent": 0, "nitrogen": 0}, "nominal_atomic_percent": {"Al": 24.95, "O": 56.24, "Sr": 18.82}, "method": "One cell of this glass, which learned potentials quenched from the melt and DFT then relaxed. One cell's values scatter about the glass's. Springs kept the hot anions from pairing. So fast a quench leaves more disorder than a real glass has, and the composition may really crystallise or unmix. VASP then calculated the cells in r²SCAN+rVV10 at one k-point, without spin. A learned potential proposes how the ions follow a strain or a field, and directions in which it slides are pinned. That can leave one cell's modulus a fifth too high. The moduli are Voigt's averages, an upper bound. Neighbours are counted within 1.32 times the cation's usual distance to its three nearest anions, and their means are over the cations. The mean bond length averages each kind of bond's median. The formation energy is from the elements' crystals and molecules, with no correction. The electrons' responses are plain r²SCAN's. The spectrum is of independent electrons on a finer mesh, with the empty bands raised by HSE06's shift. Tauc's line is fitted where α is 30,000 to 200,000 per cm, and no gap is given where it ends well below the cells' lowest transitions. The index is at 633 nm, from ε∞ in a finite field, with that spectrum's dispersion.", "check_against_measurements": {"summary": "Against measurements on dense films and bulk glasses of oxides and oxynitrides, this method's mean error, and its root-mean-square error in a change, were: density 1% low and 5% (45 cases); Young's modulus 18% low and 21% (29 cases); index 1% high and 3% (34 cases); dielectric constant κ 3% low and 37% (76 cases); Tauc gap 13% low and 23% (31 cases, and 1 with no value). Over amorphous materials of all sorts, they were 1% high and 2% for 50 bond lengths, and 1% high and 13% for 53 coordination numbers. No formation energy or thermal conductivity was compared.", "properties": {"density": {"bar": "met", "least_change_taken_as_resolved": "12%"}, "Young's modulus": {"bar": "missed, with an error in a change of 21% (23% among films), against a bar of 11% and 64% for predicting no change", "least_change_taken_as_resolved": "26%"}, "refractive index": {"bar": "missed, with an error in a change of 4.1% among films, against a bar of 3.5% and 19% for predicting no change", "least_change_taken_as_resolved": "7%"}, "dielectric constant κ": {"bar": "missed, with an error in a change of 37% (45% among films), against a bar of 15% and 90% for predicting no change", "least_change_taken_as_resolved": "57%"}, "Tauc gap": {"bar": "missed, with an error in a change of 23%, against a bar of 9% and 39% for predicting no change", "least_change_taken_as_resolved": "26%"}, "mean bond length": {"bar": "missed, with an error in a change of 2.7% among films, against a bar of 2% and 22% for predicting no change", "least_change_taken_as_resolved": "4%"}, "mean coordination number": {"bar": "missed, with an error in a change of 13% (15% among films), against a bar of 10% and 69% for predicting no change", "least_change_taken_as_resolved": "17%"}}}, "atoms_in_the_cell": {"Al": 24, "O": 54, "Sr": 18}, "density_g_per_cm3": 3.645, "youngs_modulus_gpa": 79.437, "mean_coordination": 5.071, "mean_bond_length_angstrom": 2.217, "formation_energy_ev_per_atom": -3.229, "static_dielectric_constant": 9.938, "refractive_index": 1.692, "tauc_gap_ev": 4.865, "bulk_modulus_gpa": 64.872, "shear_modulus_gpa": 30.649, "electronic_dielectric_constant": 2.805, "hse06_gap_between_levels_at_gamma_ev": 4.67, "failures": [], "structure_from_the_learned_potential": {"cubic_cell_side_angstrom": 11.219, "positions_angstrom": {"Al": [[5.095, 5.701, 4.096], [3.853, 7.225, 9.564], [1.563, 2.398, 7.142], [10.854, 6.037, 5.856], [1.828, 5.428, 8.069], [7.405, 5.505, 2.097], [10.33, 0.776, 7.463], [1.989, 6.705, 1.14], [0.041, 5.413, 10.696], [8.306, 2.465, 5.338], [9.655, 9.506, 8.964], [9.186, 3.848, 11.159], [7.885, 5.454, 5.164], [10.995, 2.948, 4.532], [1.941, 9.654, 2.209], [2.145, 7.559, 4.255], [5.751, 0.236, 0.755], [3.493, 1.865, 10.997], [4.793, 10.975, 3.582], [4.016, 1.136, 8.608], [3.343, 9.914, 10.694], [8.255, 7.531, 7.148], [8.703, 0.807, 10.417], [1.224, 3.575, 1.468]], "O": [[2.011, 2.362, 0.524], [6.979, 1.542, 4.744], [2.146, 8.798, 5.475], [1.048, 2.215, 5.452], [10.574, 4.374, 5.486], [3.17, 6.964, 11.139], [2.271, 5.007, 1.627], [0.212, 1.986, 8.198], [3.228, 6.537, 8.041], [7.083, 0.427, 10.881], [7.764, 4.327, 0.838], [0.616, 6.639, 4.506], [9.148, 6.686, 5.66], [7.906, 6.038, 7.974], [0.282, 6.726, 0.63], [4.773, 4.116, 4.715], [5.467, 9.876, 4.765], [5.385, 6.373, 9.745], [1.363, 5.059, 9.695], [9.793, 0.258, 0.462], [7.662, 3.966, 6.092], [0.462, 6.317, 7.342], [9.499, 2.277, 4.05], [0.038, 10.793, 6.62], [5.646, 5.537, 2.394], [2.029, 7.844, 2.495], [3.152, 0.374, 10.019], [2.221, 4.032, 7.103], [9.633, 5.219, 10.098], [0.648, 3.47, 3.105], [0.43, 10.11, 2.97], [3.618, 6.604, 4.456], [5.447, 0.428, 7.927], [1.91, 9.838, 0.473], [10.873, 4.028, 0.679], [8.181, 4.915, 3.54], [8.997, 2.513, 10.109], [0.033, 9.526, 9.636], [6.362, 6.423, 5.114], [6.783, 8.498, 7.228], [9.295, 0.055, 8.828], [3.623, 8.945, 9.218], [8.529, 9.814, 4.105], [4.108, 2.696, 9.558], [8.192, 7.011, 1.708], [8.518, 8.877, 10.119], [6.189, 11.17, 2.425], [4.154, 1.28, 4.161], [9.564, 8.676, 7.417], [4.805, 1.748, 0.891], [2.918, 1.29, 7.25], [3.343, 10.245, 2.975], [9.051, 1.673, 6.699], [4.931, 10.023, 0.175]], "Sr": [[8.801, 0.448, 2.713], [0.596, 0.653, 10.411], [5.073, 2.118, 6.093], [7.377, 10.681, 6.088], [10.546, 9.159, 4.975], [10.444, 9.054, 0.658], [6.305, 9.831, 9.332], [7.742, 6.69, 10.371], [6.832, 8.647, 3.098], [5.692, 5.368, 7.541], [2.398, 4.322, 4.649], [10.37, 5.63, 2.708], [2.014, 0.056, 4.93], [4.38, 4.815, 0.172], [4.539, 8.361, 6.231], [5.774, 2.664, 2.957], [1.259, 8.731, 7.804], [9.462, 3.911, 7.963]]}}, "structure_relaxed_by_dft": {"cubic_cell_side_angstrom": 11.206, "positions_angstrom": {"Al": [[5.091, 5.698, 4.091], [3.854, 7.221, 9.545], [1.555, 2.394, 7.133], [10.839, 6.024, 5.861], [1.831, 5.418, 8.06], [7.404, 5.498, 2.089], [10.31, 0.776, 7.454], [2.005, 6.707, 1.134], [0.051, 5.405, 10.677], [8.288, 2.458, 5.329], [9.646, 9.491, 8.95], [9.185, 3.843, 11.142], [7.879, 5.45, 5.149], [10.973, 2.953, 4.529], [1.938, 9.64, 2.207], [2.143, 7.542, 4.254], [5.744, 0.238, 0.757], [3.479, 1.864, 10.995], [4.782, 10.982, 3.58], [4.001, 1.132, 8.608], [3.336, 9.896, 10.684], [8.253, 7.517, 7.137], [8.686, 0.802, 10.397], [1.215, 3.58, 1.476]], "O": [[2.0, 2.348, 0.549], [6.962, 1.532, 4.736], [2.138, 8.791, 5.464], [1.044, 2.215, 5.443], [10.549, 4.36, 5.508], [3.193, 6.979, 11.132], [2.273, 5.007, 1.612], [0.201, 1.989, 8.187], [3.22, 6.537, 8.027], [7.073, 0.417, 10.869], [7.755, 4.335, 0.817], [0.613, 6.631, 4.512], [9.137, 6.678, 5.65], [7.9, 6.019, 7.955], [0.297, 6.725, 0.616], [4.785, 4.119, 4.734], [5.447, 9.886, 4.77], [5.385, 6.363, 9.714], [1.387, 5.044, 9.692], [9.776, 0.241, 0.452], [7.64, 3.96, 6.07], [0.454, 6.304, 7.351], [9.487, 2.257, 4.05], [0.036, 10.782, 6.614], [5.646, 5.512, 2.394], [2.037, 7.834, 2.497], [3.142, 0.372, 10.018], [2.222, 4.024, 7.092], [9.635, 5.207, 10.071], [0.634, 3.508, 3.113], [0.419, 10.076, 2.963], [3.617, 6.595, 4.455], [5.441, 0.43, 7.93], [1.903, 9.818, 0.472], [10.859, 4.034, 0.685], [8.188, 4.907, 3.528], [8.995, 2.502, 10.097], [0.035, 9.525, 9.626], [6.364, 6.427, 5.091], [6.782, 8.488, 7.217], [9.27, 0.048, 8.81], [3.626, 8.943, 9.198], [8.508, 9.778, 4.1], [4.095, 2.691, 9.549], [8.19, 7.012, 1.705], [8.507, 8.863, 10.101], [6.181, 11.166, 2.429], [4.137, 1.3, 4.156], [9.565, 8.653, 7.409], [4.804, 1.753, 0.891], [2.906, 1.281, 7.249], [3.338, 10.251, 2.961], [9.024, 1.665, 6.695], [4.922, 10.012, 0.179]], "Sr": [[8.806, 0.432, 2.705], [0.588, 0.661, 10.403], [5.067, 2.116, 6.091], [7.364, 10.667, 6.078], [10.537, 9.137, 4.977], [10.422, 9.036, 0.66], [6.296, 9.813, 9.318], [7.738, 6.672, 10.351], [6.798, 8.631, 3.092], [5.687, 5.345, 7.522], [2.406, 4.3, 4.648], [10.368, 5.685, 2.703], [2.006, 0.052, 4.927], [4.395, 4.803, 0.153], [4.535, 8.355, 6.229], [5.772, 2.672, 2.96], [1.264, 8.722, 7.799], [9.44, 3.905, 7.949]]}}, "run_times": ["melt and quench on the learned potential PET-MAD-S 1.6 (with VASP's single points, to correct its pressure), 6 runs (96 to 103 atoms): 6,381 to 8,165 s each on 4 vCPUs (AMD EPYC).", "r²SCAN+rVV10 relaxation in VASP, 6 runs (96 to 103 atoms): 229 to 1,007 s each on 16 vCPUs (AMD EPYC, Intel Xeon).", "r²SCAN response to a field in VASP, 4 runs (96 to 103 atoms): 702 to 1,500 s each on 16 vCPUs (AMD EPYC, Intel Xeon).", "r²SCAN+rVV10 force constants in VASP, 4 runs (96 to 103 atoms): 421 to 642 s each on 16 vCPUs (AMD EPYC, Intel Xeon).", "r²SCAN+rVV10 elastic constants in VASP, 5 runs (96 to 103 atoms): 750 to 1,150 s each on 16 vCPUs (AMD EPYC, Intel Xeon).", "HSE06 levels in VASP, 4 runs (96 to 103 atoms): 157 to 298 s each on 16 vCPUs (AMD EPYC, Intel Xeon).", "r²SCAN optical spectrum in VASP, 4 runs (96 to 103 atoms): 396 to 681 s each on 16 vCPUs (AMD EPYC, Intel Xeon).", "r²SCAN+rVV10 elastic constants in VASP, with no result: 767 s on 16 vCPUs (AMD EPYC)."]}